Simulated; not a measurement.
{"formula": "CsDyZnSe3", "space_group": "Cmcm", "property": "surface energy and band edges", "of": {"face": "(0 1 0)", "termination": "Cs, with 2 Se at 2.21 Å beneath it as cut"}, "method": {"name": "r²SCAN+rVV10 on a slab, with HSE06 for the band edges that are marked so", "program": "our DFT code", "known_error": "In our tests on ten faces, ionisation energies were on average 0.4 eV off in HSE06 and 0.8 in r²SCAN, and up to 1.1 and 1.7 too low (MgO), and seven faces' affinities 0.3 and 0.4 eV off on average, and up to 0.9 and 1.2; the surface energy is untested."}, "notes": ["The cut isn't flat, but goes round some atoms.", "The cut breaks 17.9 Cs–Se (3.60 to 3.87 Å) bonds per nm², for the two new faces together.", "The band edges leave out the 4f levels of Dy, which may really lie in the gap and set the ionisation energy or the affinity.", "The slab is bare and stoichiometric. A learned potential (PET-OMat) chose its cut and starting positions, from which r²SCAN+rVV10 relaxed it, with its middle held. A reconstruction may have been missed.", "The remaining notes are on the crystal's structure and ground state.", "Dy is calculated as trivalent, with its 4f electrons held in the core, so their moment and levels are left out. Its PAW file is pslibrary's, regenerated with an added f projector that was set by agreement with VASP.", "The gap in r²SCAN+rVV10 is usually too narrow, but the 4f levels that are left out, above all Pr's and Tb's, can really lie inside a wide gap, and make the real one narrower still."], "values": {"surface_energy_J_per_m2": 0.39, "ionisation_energy_eV": 3.07, "electron_affinity_eV": 0.54, "ionisation_energy_hse06_eV": 3.37, "electron_affinity_hse06_eV": 0.36, "tensile_surface_stress_averaged_over_directions_N_per_m": -0.2, "outer_atoms_move_out_from_slab_middle_A": {"Cs": -0.34}}, "structure": {"cell": {"a": 4.119, "b": 15.79, "c": 10.877}, "sites": [["Cs", "4c", 0, 0.259, 0.25], ["Dy", "4a", 0, 0, 0], ["Zn", "4c", 0, 0.5407, 0.25], ["Se", "4c", 0, 0.9459, 0.25], ["Se", "8f", 0, 0.3809, 0.5582]], "relaxed_in": "r²SCAN+rVV10", "starting_structure": "a measured one from the Crystallography Open Database", "slab": {"atoms": 36, "thickness_A": 23.7, "surface_cell": {"a": 4.12, "b": 10.88, "gamma": 90.0}}}, "ground_state": {"method": "r²SCAN+rVV10", "program": "our DFT code", "energy_above_hull_meV_per_atom": 0, "magnetic_order_without_4f_moments": "none"}, "notes_on_the_results": {"notes": ["Another cut of this face gives 0.47 J/m²."]}, "run_times": {"this_property": ["The learned potential PET-OMat, first guess at the structure, which DFT may not use (12 atoms): 6 s on 4 vCPUs (AMD EPYC).", "The learned potential PET-OMat, screening and relaxations of candidate slabs, 3 runs (at most 128 atoms): from 43 s (1 face) to 5.0 min (14 faces) on 16 vCPUs, summing to 6.5 min.", "Our DFT code, r²SCAN+rVV10 relaxation in a fixed cell, 8 runs (cell with vacuum): from 19 s (24 atoms, 8 k-points, 6 steps) to 1.9 min (72 atoms, 4 k-points, 5 steps) on 16 vCPUs, summing to 7.0 min.", "Our DFT code, r²SCAN+rVV10 single point, 7 runs: from 22 s (12 atoms, 40 k-points) to 81 s (24 atoms, 10 k-points, cell with vacuum) on 4 vCPUs (Intel Xeon), summing to 5.2 min.", "Our DFT code, r²SCAN+rVV10 single point, 8 runs (cell with vacuum): from 24 s (36 atoms, 10 k-points) to 2.5 min (72 atoms, 4 k-points) on 16 vCPUs (Intel Xeon), summing to 6.5 min.", "Our DFT code, r²SCAN+rVV10 single point with band energies, 4 runs (cell with vacuum): from 77 s (36 atoms, 10 k-points, bands at 21 k-points) to 3.6 min (60 atoms, 10 k-points, bands at 15 k-points) on 16 vCPUs (Intel Xeon), summing to 9.7 min.", "Our DFT code, r²SCAN+rVV10 single point with band energies, 2 runs (12 atoms, bands at 1 k-point): 20 s (24 k-points) and 26 s (48 k-points) on 4 vCPUs (Intel Xeon).", "Our DFT code, HSE06 single point with band energies (12 atoms, 48 k-points, bands at 1 k-point): 2.6 min on 16 vCPUs (AMD EPYC).", "Our DFT code, HSE06 single point, 3 runs (cell with vacuum): from 11 min (24 atoms, 6 k-points) to 76 min (36 atoms, 3 k-points) on 16 vCPUs (Intel Xeon), summing to 99 min.", "Our DFT code, HSE06 single point (48 atoms, 4 k-points, cell with vacuum): 4.3 h on 32 vCPUs (Intel Xeon).", "Together these used 172 vCPU-hours.", "These runs were for 4 cuts of its faces together."]}}